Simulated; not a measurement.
{"formula": "Zr2MnCoIr2Al2", "space_group": "P-4m2", "property": "relaxed structure and formation energy", "method": {"name": "r²SCAN", "program": "dft", "known_error": "On magnetic metals in our tests, it missed measured formation enthalpies by 0.08 eV per atom and volumes by 2% on average. Its competing phases and elements may have used any of our builds. Put on one zero, their energies agreed within 0.13 meV per atom in nine of ten, but about one magnetic run in fifty ended in another state."}, "notes": ["A learned potential took the relaxation's first steps, and DFT finished it. No distortion of lower symmetry was looked for, except any that an order of spins or orbitals brings, so the crystal may be unstable against one.", "The values with spin–orbit coupling rest on a further run, with no atom moved and the spins started along c. All the others leave it out.", "The hull is built from a list of measured and predicted phases of these elements, in the same method. Most of those were relaxed by a learned potential and then loosely by DFT, which in a few left the potential's cell as it was.", "In our tests the cohesive energies of 22 transition metals missed by 0.4 eV per atom on average, and a compound carries its elements' errors in proportion.", "The states at the Fermi level are averaged over about 0.1 eV.", "A label such as Ir1 counts that element's sites, in the structure's order.", "Our list of phases has no other structure of this formula, so none was compared.", "r²SCAN puts the magnetic metals Cr, Fe and Co too low in energy beside many of their compounds, so one that has been made can seem unstable, most of all where that element is among its competing phases. In our tests, the formation energies of CoSb, Co₂P, Zr₂Co, HfCo₂, FeGe, FeSi and Cr₃Si lay about 0.1 to 0.2 eV per atom above measured ones, but those of Pt's alloys with Cr or Fe (CrPt₃, FePt, FePt₃ and Fe₃Pt) lay about as far below.", "r²SCAN can give a metal moments that are too large, or that the real one lacks, and can choose the wrong order."], "values": {"formation_energy_eV_per_atom": -0.765, "energy_above_hull_meV_per_atom": 57, "cohesive_energy_eV_per_atom": 5.86, "band_gap_eV": 0.0, "states_at_fermi_level_per_eV_per_atom": 0.26, "unenhanced_sommerfeld_coefficient_mJ_per_K2_per_mol_of_atoms": 0.62, "density_g_per_cm3": 9.77, "volume_Å3_per_atom": 15.62, "magnetic_order": "ferrimagnetic", "kind_of_order_is_decided_in_this_method": true, "net_moment_μB_per_formula_unit": 2.09, "formation_energy_with_spin_orbit_eV_per_atom": -0.759, "band_gap_with_spin_orbit_eV": 0.0, "states_at_fermi_level_with_spin_orbit_per_eV_per_atom": 0.27, "dimensions_of_bonding": 3, "is_polar": false, "nearest_neighbours_Å": {"Co–Al": 2.69, "Ir–Al": 2.69, "Zr–Co": 2.71, "Zr–Ir": 2.71, "Zr–Mn": 2.75}, "neighbours": {"Zr": "2 Co at 2.71 Å, 4 Ir (2 at 2.71 and 2 at 2.75 Å), 2 Mn at 2.75 Å and 5 Al (1 at 3.08 and 4 at 3.13 Å)", "Mn": "4 Zr at 2.75 Å, 4 Al at 2.76 Å and 6 Ir (4 at 3.13 and 2 at 3.18 Å)", "Co": "4 Al at 2.69 Å, 4 Zr at 2.71 Å and 6 Ir (4 at 3.13 and 2 at 3.18 Å)", "Ir1": "4 Zr at 2.75 Å, 4 Al at 2.76 Å, 4 Mn at 3.13 Å and 2 Co at 3.18 Å", "Ir2": "4 Al at 2.69 Å, 4 Zr at 2.71 Å, 4 Co at 3.13 Å and 2 Mn at 3.18 Å", "Al": "2 Co at 2.69 Å, 4 Ir (2 at 2.69 and 2 at 2.76 Å), 2 Mn at 2.76 Å and 5 Zr (1 at 3.08 and 4 at 3.13 Å)"}, "lowest_mixture_of_other_formulas": [{"formula": "ZrIrAl", "space_group": "Pnma", "share_of_atoms": 0.562, "formation_energy_eV_per_atom": -1.024, "structure_is_from": "Alexandria"}, {"formula": "ZrCoIrAl", "space_group": "F-43m", "share_of_atoms": 0.25, "formation_energy_eV_per_atom": -0.814, "structure_is_from": "Alexandria"}, {"formula": "Mn2Co", "space_group": "I4/mmm", "share_of_atoms": 0.188, "formation_energy_eV_per_atom": -0.227, "structure_is_from": "our own calculations"}], "energy_above_that_mixture_meV_per_atom": 57}, "structure": {"cell": {"a": 4.431, "c": 6.362}, "sites": [["Zr", "2g", 0, 0.5, 0.256], ["Mn", "1a", 0, 0, 0], ["Co", "1c", 0.5, 0.5, 0.5], ["Ir", "1b", 0.5, 0.5, 0], ["Ir", "1d", 0, 0, 0.5], ["Al", "2g", 0, 0.5, 0.7403]], "relaxed_in": "r²SCAN", "before_relaxation": {"source": "a calculated one from the Open Quantum Materials Database", "space_group": "P-4m2", "cell": {"a": 4.414, "c": 6.241}, "sites": [["Zr", "2g", 0, 0.5, 0.2494], ["Mn", "1a", 0, 0, 0], ["Co", "1c", 0.5, 0.5, 0.5], ["Ir", "1b", 0.5, 0.5, 0], ["Ir", "1d", 0, 0, 0.5], ["Al", "2g", 0, 0.5, 0.7506]]}}, "notes_on_the_results": {"notes": ["The formation energy is relative to ω-Zr (lower in r²SCAN than its usual form), antiferromagnetic δ-Mn (lower in r²SCAN than its usual form), ferromagnetic fcc Co (lower in r²SCAN than its usual form), fcc Ir and fcc Al.", "Its electrons could fill whole bands, but these overlap the next by at least 1.15 eV."]}, "run_times": {"relaxation_and_ground_state": ["The learned potential PET-OMat, first guess at the structure, which DFT may not use (8 atoms): 11 s on 4 vCPUs (AMD EPYC).", "r²SCAN single point, 9 runs (8 atoms, spin-polarised): from 14 s (72 k-points) to 42 s (720 k-points) on 4 vCPUs, summing to 4.0 min.", "r²SCAN single point, 6 runs (spin-polarised, light settings): from 14 s (16 atoms, 200 k-points) to 30 s (32 atoms, 128 k-points) on 16 vCPUs (AMD EPYC), summing to 2.2 min.", "r²SCAN relaxation, 3 runs (spin-polarised): from 12 s (8 atoms, 294 k-points, 4 steps) to 31 s (16 atoms, 144 k-points, 6 steps) on 16 vCPUs (AMD EPYC), summing to 57 s.", "r²SCAN single point with band energies (8 atoms, 720 k-points, bands at 186 k-points, spin-polarised): 19 s on 16 vCPUs (AMD EPYC).", "r²SCAN single point with density of states (8 atoms, 245 k-points, 1,960-point k-mesh for the density of states, spin-polarised): 11 s on 16 vCPUs (AMD EPYC).", "r²SCAN+SOC single point with density of states (8 atoms, 245 k-points, 1,960-point k-mesh for the density of states): 42 s on 16 vCPUs (AMD EPYC).", "Together these used 87 vCPU-minutes."]}}